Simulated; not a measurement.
{"formula": "WOF4", "space_group": "P-1", "property": "relaxed structure and ground state", "method": {"name": "revPBE+D3", "program": "dft", "in_general": "The crystal is relaxed with density functional theory in a plane-wave PAW code, using revPBE+D3, with spin. That is revPBE, a GGA functional, with the D3(BJ) correction for dispersion forces. DFT starts from a learned potential's guess (PET-MAD or PET-OMat) where that lies near the starting structure, and from the starting structure too where the guess goes far. A few collinear magnetic orders are tried wherever a moment survives, and the relaxation keeps the starting symmetry unless such an order lowers it. All this is at 0 K, for perfectly ordered crystals, without zero-point energy, spin–orbit coupling or a Hubbard U.", "caveats": ["The real crystal has rings of four W joined through F, with O and F mixed on outer sites. This is an ordered model of it, in P-1."]}, "caution": "Some of these results are doubtful; see the notes after them.", "structure": {"cell": {"a": 5.242, "b": 8.871, "c": 8.896, "alpha": 112.25, "beta": 93.12, "gamma": 93.41}, "sites": [["W", "2i", 0.0243, 0.1955, 0.2765], ["W", "2i", 0.2759, 0.7206, 0.2446], ["O", "2i", 0.14, 0.1687, 0.0957], ["O", "2i", 0.3852, 0.5367, 0.2125], ["F", "2i", 0.0645, 0.3376, 0.843], ["F", "2i", 0.1108, 0.6037, 0.6721], ["F", "2i", 0.1388, 0.7696, 0.4535], ["F", "2i", 0.1124, 0.9964, 0.2992], ["F", "2i", 0.3071, 0.2993, 0.4237], ["F", "2i", 0.3074, 0.9059, 0.7848], ["F", "2i", 0.3559, 0.7514, 0.0572], ["F", "2i", 0.4446, 0.1352, 0.64]], "relaxed_in": "revPBE+D3", "starting_structure": "a guess, made by exchanging O and F in an entry of the Crystallography Open Database", "before_relaxation": {"space_group": "P-1", "cell": {"a": 5.15, "b": 8.676, "c": 8.676, "alpha": 112.42, "beta": 93, "gamma": 93}, "sites": [["W", "2i", 0, 0.2059, 0.2941], ["W", "2i", 0.2649, 0.7368, 0.2368], ["O", "2i", 0.1081, 0.1684, 0.1078], ["O", "2i", 0.3448, 0.5554, 0.228], ["F", "2i", 0.0782, 0.3331, 0.8331], ["F", "2i", 0.1081, 0.6078, 0.6684], ["F", "2i", 0.1285, 0.7816, 0.4734], ["F", "2i", 0.1285, 0.9734, 0.2816], ["F", "2i", 0.3103, 0.2844, 0.4224], ["F", "2i", 0.3103, 0.9224, 0.7844], ["F", "2i", 0.3448, 0.728, 0.0554], ["F", "2i", 0.4419, 0.1355, 0.6355]]}}, "values": {"volume_Å3_per_atom": 15.87, "density_g_per_cm3": 4.81, "formation_energy_eV_per_atom": -2.484, "band_gap_eV": 4.54, "least_direct_gap_eV": 4.54, "magnetic_order": "none"}, "notes_on_the_results": {"notes": ["Relaxed WOF₄: space group P-1, 24 atoms in the primitive cell, 15.87 Å³ per atom, 4.81 g/cm³", "Neighbours: W1 and W2 have 1 O at 1.69 Å and 5 F (4 at 1.85 to 1.93 and 1 at 2.51 to 2.52 Å). O1 and O2 have 1 W at 1.69 Å. F1, F2, F5, F6, F7 and F8 have 1 W at 1.85 to 1.87 Å. F3 and F4 have 2 W (1 at 1.93 and 1 at 2.51 to 2.52 Å) (162 to 174° apart).", "The strongest bonds, judged by their lengths, form separate W₄O₄F₁₆ groups, and the shortest contact between those is F–F at 2.85 Å.", "DFT ends in this structure both from the starting structure and from a learned potential's guess.", "Formation energy: −2.484 eV per atom, from bcc W (space group Im-3m), O₂ molecules and F₂ molecules.", "D3's coefficients for W aren't steady in this crystal. As its lengths go from 85% to 102%, their change moves D3's energy by 44 meV per atom, by the program s-dftd3. In our tests of HSE06+D3, crystals in which it moved by over 8 meV per atom typically came out 2% larger in volume than in r²SCAN+rVV10, and others 3% smaller. So this cell and its energy may be false.", "Magnetism: no moments survive from a start with parallel spins.", "Band gap (revPBE+D3): 4.54 eV, direct, at the zone-boundary point k = (0.5, −0.5, 0.5). The conduction bands are as low at a point near k = (0.37, −0.27, 0.21), to within 0.01 eV. Here k is in the reciprocal axes of the conventional cell."], "on_the_method": {"caveats": ["D3's coefficients for W aren't steady in this crystal. As its lengths go from 85% to 102%, their change moves D3's energy by 44 meV per atom, by the program s-dftd3. In our tests of HSE06+D3, crystals in which it moved by over 8 meV per atom typically came out 2% larger in volume than in r²SCAN+rVV10, and others 3% smaller. So this cell and its energy may be false.", "D3's coefficients change steeply with this crystal's size, which may have given it a false cell, energy, modulus or magnetic order."]}}, "run_times": {"this_calculation": ["The learned potential PET-MAD, first guess at the structure, which DFT may not use (24 atoms): 15 s on 4 vCPUs (AMD EPYC).", "revPBE+D3 single point, 2 runs (24 atoms, 36 k-points, spin-polarised): 13 to 24 s each on 16 vCPUs.", "revPBE+D3 relaxation, 4 runs (24 atoms): from 6 s (16 k-points, 7 steps) to 12 s (16 k-points, 6 steps) on 16 vCPUs (AMD EPYC), summing to 37 s.", "revPBE+D3 single point with band energies, 2 runs (24 atoms, 36 k-points): 6 s (bands at 53 k-points) and 11 s (bands at 114 k-points) on 16 vCPUs (AMD EPYC).", "s-dftd3, D3 dispersion energies at several volumes (24 atoms): 1 s on 4 vCPUs (AMD EPYC).", "Together these used 25 vCPU-minutes."]}}